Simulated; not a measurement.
{"property": "how strain changes a hop's barrier", "host": "3C-SiC", "formula": "SiC", "defect": "Te on a site of Si paired with a vacancy of Si", "symbol": "Te_Si–v_Si", "method": "Plane-wave PAW DFT, in a supercell of 256 sites with one k-point away from Γ, Gaussian smearing of 0.01 eV and no symmetry, at 0 K and without vibrations, dispersion or spin–orbit coupling. The starts are the lowest form and the highest saddle of the lowest path for long-range travel that a search with elastic bands had found in r²SCAN, without strain and with an older build. That path keeps the vacancy within 4.4 Å of the guest. r²SCAN relaxed the atoms to 0.005 eV/Å without strain, and to 0.01 at each strain of the series. The saddle, to twice those forces, came from a minimum-mode search that tested its curvature and order once but not its ends, and was mostly followed by relaxations across that mode and our own Newton steps along it. HSE06, PBEsol and DD-r²SCAN each moved the atoms again, without strain. Each method has its own lattice and elastic constants, and its cutoff's middle is 450 eV in r²SCAN, 390 eV in HSE06, 390 eV in PBEsol and 450 eV in DD-r²SCAN. DD-r²SCAN is a dielectric-dependent global hybrid on r²SCAN, whose 15.3% of exact exchange is the inverse of r²SCAN's optical permittivity. Each relaxed cell was searched for lower electronic states, with an open shell's net spin held. A strained one starts from the unstrained structure and magnetic order, so another form may come lower under strain. Dipoles come from the stress less the perfect supercell's, averaged over the defect's own symmetry. Charged formation energies have Kumagai and Oba's correction, with r²SCAN's static permittivity and its slope in the strain. Their dipoles take the band edge's own slope, in place of the program's estimated offset. A barrier is a plain difference of energies.", "known_error": "This kind missed its check against measurements. The main methods missed five measured migration volumes, all small, by 93% of their mean size on average. Only one was in a host with a gap, germanium, where r²SCAN has the right sign but over twice the size. No saddle's anisotropy was checked. A migration volume can depend on the supercell's size, mostly in oxides and Ge. In r²SCAN a larger supercell changed 13 of 77 migration volumes by over 10% and 0.5 Å³, with a median of 19% among those. Ten of them were among the 32 in oxides, and two among the five in Ge.", "definitions": "Strain and stress are positive in tension. The conventional cell's a lies along x and its b in the plane of x and y, and tensors are listed as xx, yy, zz, yz, xz and xy. The elastic dipole is minus the formation energy's slope in the strain, with the atoms' chemical potentials fixed. The relaxation volume is that energy's slope in the pressure, where 1 Å³ is 6.24 meV/GPa. It's the crystal's change of volume at a fixed number of sites. An atom's listed neighbours are only its nearest, and may leave out bonds that are over about a tenth longer. So these volumes and the series leave out the new site that a vacancy's atom may take elsewhere, which its formation volume and enthalpy would include. A charged defect's values depend on where its electrons go, and have the Fermi level tied to the valence band's top unless they name the conduction band. Where a strain splits either edge, dipoles and slopes take its mean. The barrier is the saddle's energy over the lowest form's, which needn't lie beside it, and leaves out the defect's formation. The migration dipole is the saddle's less the mean over the lowest form's orientations, and a positive migration volume means that pressure raises the barrier. Under biaxial strain the crystal is a film on the named plane with a free face, and under uniaxial stress a bar along the named direction with free sides, both by linear elasticity. Slopes are for the printed orientation under each equivalent plane or direction. The series takes at each sign the one that lowers the energy most, as if the defect could turn, and does so for the form and the saddle separately, so it gives the easiest copy of this hop, which needn't be enough for long-range travel. The barrier's slopes hold only while a strain splits the lowest form's orientations by less than kT.", "notes": ["Another form lay within 0.15 eV of the lowest, and could fall below it under strain.", "This charge needn't be the stable one at a given Fermi level.", "PBEsol has no value for the saddle, since its spin was shared out differently.", "At a biaxial strain of -2% in r²SCAN, the saddle may have changed its form, as its energy is 27 meV lower than the stresses account for.", "At a biaxial strain of +2% in r²SCAN, the saddle may have changed its form, as an atom moved 0.43 Å."], "host_crystal": {"space_group": "F-43m", "a_b_c_Å": {"r²SCAN": [4.357, 4.357, 4.357], "HSE06": [4.349, 4.349, 4.349], "PBEsol": [4.356, 4.356, 4.356], "DD-r²SCAN": [4.344, 4.344, 4.344]}, "volume_per_atom_Å3": {"r²SCAN": 10.34, "HSE06": 10.28, "PBEsol": 10.33, "DD-r²SCAN": 10.25}, "bulk_modulus_GPa": {"r²SCAN": 226, "HSE06": 232, "PBEsol": 221, "DD-r²SCAN": 235}, "elastic_constants_in_r²SCAN_GPa": {"C11": 413, "C12": 133, "C44": 260}, "band_gap_eV": {"r²SCAN": 1.72, "HSE06": 2.22, "PBEsol": 1.24, "DD-r²SCAN": 2.6}, "gap_under_pressure_meV_per_GPa": {"r²SCAN": -2.8, "HSE06": -2.6, "PBEsol": -4.0, "DD-r²SCAN": -1.9}}, "lowest_form": {"charge": 1, "net_spin_μB": 1, "structure_in_r²SCAN": {"point_group_within_0.04_Å": "m", "in_words": "One Te has 3 C at 2.14 to 2.28 Å and 2 Si at 2.66 Å, and lies 0.63 Å from a site of Si, which in the perfect crystal has 4 neighbours at a mean 1.89 Å. One C has 3 C at 1.58 to 1.59 Å, and lies 0.42 Å from a site of Si, which in the perfect crystal has 4 neighbours at a mean 1.89 Å. A site of C, which in the perfect crystal has 4 neighbours at a mean 1.89 Å, is empty, with 1 Te at 1.28 Å, 2 Si at 2.06 Å and 1 C at 2.30 Å from its middle. The largest moments, in μB, are 0.43 on C.", "nearest_atoms_Å": ["Te -0.96 -0.96 0.02", "C 1.14 1.14 -0.68", "C 1.90 1.90 0.48", "C 1.92 -0.02 -1.43", "C -0.02 1.92 -1.43", "Si 0.97 -1.47 1.78", "Si -1.47 0.97 1.78", "C -2.38 -2.38 0.79", "C -0.09 -2.37 -1.54", "C -2.37 -0.09 -1.54"]}, "Bader_charges_and_volumes_in_r²SCAN": "Te +0.73 e and 19.4 Å³; C -0.11 e and 8.9 Å³; the perfect host's C -2.89 e and 16.4 Å³; the perfect host's Si +2.89 e and 4.2 Å³", "elastic_dipole_eV": {"r²SCAN": [-1.0, -1.0, -3.5, -13.0, -13.0, -5.8], "HSE06": [-2.1, -2.1, -5.0, -13.1, -13.1, -5.2], "PBEsol": [-2.0, -2.0, -4.2, -11.9, -11.9, -4.9], "DD-r²SCAN": [-1.5, -1.5, -4.4, -13.4, -13.4, -5.6]}, "relaxation_volume_Å3": {"r²SCAN": -1.3, "HSE06": -2.1, "PBEsol": -2.0, "DD-r²SCAN": -1.7}, "relaxation_volume_with_the_Fermi_level_at_the_conduction_band_Å3": {"r²SCAN": -1.7, "HSE06": -2.5, "PBEsol": -2.6, "DD-r²SCAN": -2.0}}, "saddle": {"charge": 1, "net_spin_μB": 1, "structure_in_r²SCAN": {"point_group_within_0.04_Å": "1", "in_words": "One Te has 4 C at 2.04 to 2.06 Å, and lies on a site of Si, which in the perfect crystal has 4 neighbours at a mean 1.89 Å. One Si lies between the sites, with 3 C at 1.78 to 1.97 Å. A site of Si, which in the perfect crystal has 4 neighbours at a mean 1.89 Å, is empty, with 4 C at 1.96 to 2.15 Å from its middle. A site of Si, which in the perfect crystal has 4 neighbours at a mean 1.89 Å, is empty, with 4 C at 1.85 to 2.08 Å from its middle. The largest moments, in μB, are 0.56 on C, 0.48 on C and -0.43 on C.", "nearest_atoms_Å": ["Te -2.34 -0.90 -0.10", "Si 0.63 0.58 0.33", "C 0.74 0.28 -1.42", "C -1.13 0.20 1.13", "C 0.94 2.31 1.04", "C 2.96 0.29 1.02", "C 0.76 -2.03 1.04", "C -1.23 -2.11 -1.31", "C -3.57 0.25 -1.29", "C -3.56 -2.09 1.06", "C -1.42 2.44 -1.35", "C 3.14 -2.13 -1.34"]}, "Bader_charges_and_volumes_in_r²SCAN": "Te +1.62 e and 15.2 Å³; Si +2.61 e and 5.8 Å³", "elastic_dipole_eV": {"r²SCAN": [8.9, 14.0, 25.2, 0.0, 1.6, 7.2], "HSE06": [8.4, 14.6, 24.6, 0.0, 1.7, 7.1], "DD-r²SCAN": [9.8, 15.6, 25.1, -0.2, 1.2, 6.8]}, "relaxation_volume_Å3": {"r²SCAN": 11.4, "HSE06": 11.0, "DD-r²SCAN": 11.5}, "relaxation_volume_with_the_Fermi_level_at_the_conduction_band_Å3": {"r²SCAN": 10.9, "HSE06": 10.5, "DD-r²SCAN": 11.2}}, "hop": {"largest_moves_between_its_ends": "Si by (-2.1, 2.2, -0.1) Å", "barrier_eV": {"r²SCAN": 5.65, "HSE06": 6.14, "DD-r²SCAN": 5.77}, "migration_dipole_eV": {"r²SCAN": [10.7, 15.8, 27.0, 0.0, 1.6, 7.2], "HSE06": [11.5, 17.7, 27.7, 0.0, 1.7, 7.1], "DD-r²SCAN": [12.3, 18.1, 27.6, -0.2, 1.2, 6.8]}, "migration_volume_Å3": {"r²SCAN": 12.6, "HSE06": 13.1, "DD-r²SCAN": 13.2}, "slopes_of_the_barrier": {"meV_per_%_of_biaxial_strain": {"(0 0 1)": {"r²SCAN": -91, "HSE06": -106, "DD-r²SCAN": -123}, "(0 1 0)": {"r²SCAN": -275, "HSE06": -273, "DD-r²SCAN": -280}, "(1 0 0)": {"r²SCAN": -359, "HSE06": -377, "DD-r²SCAN": -376}}, "meV_per_%_of_strain_under_uniaxial_stress": {"[1 1 0]": {"r²SCAN": -116, "HSE06": -123, "DD-r²SCAN": -129}, "[1 -1 0]": {"r²SCAN": 19, "HSE06": 11, "DD-r²SCAN": -2}, "[1 0 -1]": {"r²SCAN": -131, "HSE06": -129, "DD-r²SCAN": -137}, "[0 1 1], [0 1 -1]": {"r²SCAN": -191, "HSE06": -199, "DD-r²SCAN": -200}, "[1 0 1]": {"r²SCAN": -161, "HSE06": -160, "DD-r²SCAN": -160}}}, "classical_rates_with_an_assumed_prefactor_of_1e13_per_s": {"at_400_°C": {"log10_of_hops_per_s": {"r²SCAN": -29.3, "HSE06": -32.9, "DD-r²SCAN": -30.2}, "factor_at_1_GPa_of_pressure": {"r²SCAN": 0.26, "HSE06": 0.24, "DD-r²SCAN": 0.24}, "range_of_the_methods_in_decades": 3.6}, "at_1000_°C": {"log10_of_hops_per_s": {"r²SCAN": -9.4, "HSE06": -11.3, "DD-r²SCAN": -9.9}, "factor_at_1_GPa_of_pressure": {"r²SCAN": 0.49, "HSE06": 0.47, "DD-r²SCAN": 0.47}, "range_of_the_methods_in_decades": 1.9}}}, "agreement_of_the_methods": "Each of the defect's volumes and slopes has 3 to 4 methods. Of the 13 that aren't close to zero, they differ on the sign of 1 (the uniaxial slope for the barrier on [1 -1 0]), and their range is a median 6% of the largest size.", "series_in_r²SCAN": {"hydrostatic_pressure": {"volume_change_%": [-1.5, 0.0, 1.5], "pressure_GPa": [3.5, 0.0, -3.29], "lowest_form": {"mean_distance_from_Te_to_its_3_nearest_C_Å": [2.22, 2.233, 2.248]}, "saddle": {"mean_distance_from_Te_to_its_4_nearest_C_Å": [2.043, 2.053, 2.064], "mean_distance_from_an_empty_site_of_Si_to_its_neighbours_less_any_that_has_left_its_site_Å": [1.98, 1.996, 2.013]}, "barrier_eV": [5.922, 5.65, 5.387]}, "biaxial_strain_on_(0 0 1)_unless_another_is_named": {"strain_%": [-2.0, -1.0, 0.0, 1.0, 2.0], "stress_GPa": [-9.86, -4.76, 0.0, 4.44, 8.59], "volume_change_per_unit_strain": 1.35, "lowest_form": {"plane": ["(0 1 0)", "(0 1 0)", null, "(0 0 1)", "(0 0 1)"], "mean_distance_from_Te_to_its_3_nearest_C_Å": [2.204, 2.219, 2.233, 2.241, 2.248]}, "saddle": {"plane": ["(0 0 1)", "(0 0 1)", null, "(1 0 0)", "(1 0 0)"], "mean_distance_from_Te_to_its_4_nearest_C_Å": [2.039, 2.044, 2.053, 2.065, 2.073], "mean_distance_from_an_empty_site_of_Si_to_its_neighbours_less_any_that_has_left_its_site_Å": [1.956, 1.983, 1.996, 2.01, 2.014]}, "barrier_eV": [5.792, 5.759, 5.65, 5.298, 4.962]}, "uniaxial_stress_along_[1 1 0]_unless_another_is_named": {"strain_%": [-1.0, 0.0, 1.0], "stress_GPa": [-5.02, 0.0, 4.75], "volume_change_per_unit_strain": 0.72, "lowest_form": {"direction": ["[0 1 1]", null, "[1 0 -1]"], "mean_distance_from_Te_to_its_3_nearest_C_Å": [2.226, 2.233, 2.242]}, "saddle": {"direction": ["[1 -1 0]", null, "[0 1 1]"], "mean_distance_from_Te_to_its_4_nearest_C_Å": [2.048, 2.053, 2.06], "mean_distance_from_an_empty_site_of_Si_to_its_neighbours_less_any_that_has_left_its_site_Å": [1.988, 1.996, 2.003]}, "barrier_eV": [5.76, 5.65, 5.571]}}, "run_times": ["r²SCAN relaxation and search for lower states of the perfect supercell, in the DFT code (256 atoms): 128 s on 8 vCPUs (AMD EPYC).", "r²SCAN relaxation and search for lower states, in the DFT code (255 atoms): 756 s on 8 vCPUs (AMD EPYC).", "r²SCAN relaxations and searches for lower states under strain of the perfect supercell, in the DFT code, 7 runs (256 atoms): 194 to 572 s each on 8 vCPUs (AMD EPYC).", "r²SCAN relaxations and searches for lower states under strain, in the DFT code (255 atoms): 3,187 s on 8 vCPUs (AMD EPYC 9755).", "r²SCAN saddle search and search for lower states, in the DFT code (255 atoms): 2,557 s on 8 vCPUs (Intel Xeon).", "r²SCAN saddle searches and searches for lower states under strain, in the DFT code (255 atoms): 17,926 s on 8 vCPUs (AMD EPYC 9755).", "HSE06 relaxation and search for lower states of the perfect supercell, in the DFT code (256 atoms): 32 s on one H200.", "HSE06 relaxation and search for lower states, in the DFT code (255 atoms): 34 s on one H100.", "HSE06 saddle search and search for lower states, in the DFT code (255 atoms): 193 s on one H100.", "PBEsol relaxation and search for lower states of the perfect supercell, in the DFT code (256 atoms): 73 s on 8 vCPUs (AMD EPYC).", "PBEsol relaxation and search for lower states, in the DFT code (255 atoms): 187 s on 8 vCPUs (AMD EPYC 9755).", "PBEsol saddle search and search for lower states, in the DFT code (255 atoms): 1,703 s on 8 vCPUs (AMD EPYC 9755).", "DD-r²SCAN relaxation and search for lower states of the perfect supercell, in the DFT code (256 atoms): 35 s on one H200.", "DD-r²SCAN relaxation and search for lower states, in the DFT code (255 atoms): 46 s on one H100.", "DD-r²SCAN saddle search and search for lower states, in the DFT code (255 atoms): 144 s on one H100."]}